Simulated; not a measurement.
{"formula": "Cs3AcU2Se6", "space_group": "C2/m", "property": "magnetic ground state among collinear orders", "method": {"name": "r²SCAN+rVV10", "program": "dft", "known_error": "On compounds of Ce, Yb and the actinides in our tests, it told rightly whether a magnet has a net moment or is an antiferromagnet in 29 of 41, and gave moments to 30 of 43 that have no magnetic order."}, "notes": ["The moments are spins alone, and a site's is that within a sphere whose radius is about 0.4 of its atom's shortest bond.", "A partly filled 5f shell has several states in r²SCAN, and a calculation can end in one that is up to 0.1 eV per atom above the lowest, with another gap and another ranking of the magnetic orders.", "The moments on uranium are the spins alone, without the orbital moment, which opposes the spin and is usually as large or larger. The real moments on uranium, and their order, may be quite different, or they may vanish.", "r²SCAN puts the filled 5f levels of uranium too high and the empty ones too low, so the real gap may be much wider than r²SCAN's."], "caution": "Some of these results are doubtful; see the notes after them.", "structure": {"cell": {"a": 7.678, "b": 13.322, "c": 8.723, "beta": 107.15}, "sites": [["Cs", "2a", 0, 0, 0], ["Cs", "4g", 0, 0.3362, 0], ["Ac", "2d", 0, 0.5, 0.5], ["U", "4h", 0, 0.1668, 0.5], ["Se", "4i", 0.2179, 0, 0.6923], ["Se", "8j", 0.2378, 0.327, 0.694]], "relaxed_in": "r²SCAN+rVV10", "starting_structure": "a calculated one from the Alexandria database"}, "values": {"magnetic_order": "ferromagnetic", "net_moment_μB_per_formula_unit": 6.0, "magnetisation_T": 0.16, "site_moments_μB": {"U": 2.71}}, "ground_state": {"method": "r²SCAN+rVV10", "program": "dft", "energy_above_hull_meV_per_atom": 7}, "notes_on_the_results": {"notes": ["By their coarse meshes of k-points, the list's energies can be several meV off.", "This is the lowest state found from 12 collinear starts. The list's distances and energies, per U, are from rougher runs with fewer k-points, on the structure relaxed from parallel spins. The list leaves out further states, from +22 up.", "Its bands and formation energy have no values with spin–orbit coupling, since the further runs for that didn't find the crystal's gap again, even without the coupling.", "The sizes of their spin moments in μB with the coupling, and in brackets without it, are: U 2.56 (2.70), net 5.77 (6.00) per formula unit."]}}